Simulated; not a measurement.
{"formula": "Nd2CoGe2", "space_group": "C2/m", "property": "magnetic ground state among collinear orders", "method": {"name": "r²SCAN", "program": "our DFT code", "known_error": "On metals of V to Ni other than oxides and halides in our tests, it told rightly whether a magnet has a net moment or is an antiferromagnet in 82 of 96, made strong magnets' net moments 14% too large on average, and gave moments to 13 of 22 that have no magnetic order. Its competing phases and elements may have used one too. Put on one zero, their energies agreed within 0.13 meV per atom in nine of ten, but about one magnetic run in fifty ended in another state."}, "notes": ["The moments are spins alone, and a site's is that within a sphere whose radius is about 0.4 of its atom's shortest bond.", "A label such as Nd2 counts that element's sites, in the structure's order.", "Nd is calculated as trivalent, with its 4f electrons held in the core, so their moment and levels are left out. Its PAW file is pslibrary's, regenerated with an added f projector that was set by agreement with VASP.", "r²SCAN puts the magnetic metals Cr, Fe and Co too low in energy beside many of their compounds, so one that has been made can seem unstable, most of all where that element is among its competing phases.", "r²SCAN can give a metal moments that are too large, or that the real one lacks, and can choose the wrong order."], "caution": "Some of these results are doubtful; see the notes after them.", "structure": {"cell": {"a": 11.125, "b": 4.289, "c": 10.535, "beta": 119.36}, "sites": [["Nd", "4i", -0.0045, 0, 0.1673], ["Nd", "4i", 0.1858, 0, 0.5997], ["Co", "4i", 0.2816, 0, 0.1256], ["Ge", "4i", 0.3355, 0, 0.9267], ["Ge", "4i", 0.4967, 0, 0.6304]], "relaxed_in": "r²SCAN", "starting_structure": "a calculated one from the Open Quantum Materials Database"}, "values": {"magnetic_order_without_4f_moments": "antiferromagnetic", "kind_of_order_is_decided_in_this_method": true, "net_moment_without_4f_moments_μB_per_formula_unit": 0.0, "site_moments_without_4f_moments_μB": {"Nd2": [0.05, -0.05], "Co": [1.54, -1.54]}, "list_of_orders": [{"order": "the ground state's order (spins opposed in half of the Co–Co pairs at 3.27 Å, all at 5.38 Å, all at 6.64 Å, none at 6.89 Å and 2/3 at 6.91 Å)", "energy_meV_per_magnetic_atom": -8.5}, {"order": "spins opposed in half of the Co–Co pairs at 3.27 Å, all at 5.38 Å, none at 6.64 Å, none at 6.89 Å and 2/3 at 6.91 Å", "energy_meV_per_magnetic_atom": -1.0}, {"order": "parallel spins", "energy_meV_per_magnetic_atom": 0}, {"order": "spins opposed in half of the Co–Co pairs at 3.27 Å, none at 5.38 Å, all at 6.64 Å, all at 6.89 Å and 1/3 at 6.91 Å", "energy_meV_per_magnetic_atom": 0.1}, {"order": "spins opposed in all of the Co–Co pairs at 3.27 Å, all at 5.38 Å, all at 6.64 Å, all at 6.89 Å and all at 6.91 Å", "energy_meV_per_magnetic_atom": 24}]}, "ground_state": {"method": "r²SCAN", "program": "our DFT code", "energy_above_hull_meV_per_atom": 52}, "notes_on_the_results": {"notes": ["By their coarse meshes of k-points, the list's energies can be several meV off.", "Spins are opposed in half of the Co–Co pairs at 3.21 Å and in all at 4.29 Å.", "This is the lowest state found from 15 collinear starts. The list's distances and energies, per Co, are from rougher runs with fewer k-points, on the structure relaxed from parallel spins. With the two compared states relaxed and with the full k-points, this state lies 18.6 meV per Co below parallel spins. The list leaves out further states, from +2.2 up.", "In its magnetic order, a distortion shifts atoms by up to 0.04 Å, which is averaged out in the structure that is given."]}}